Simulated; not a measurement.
{"formula": "TlAg2SbCl6", "space_group": "R-3", "property": "band gap", "method": {"name": "HSE06, without phonons or spin–orbit coupling, but for the values that name the coupling", "program": "dft", "known_error": "In our tests on 80 compounds of Cu or Ag, HSE06 missed the measured gap by 0.35 eV on average, and was usually too narrow."}, "notes": ["The change that spin–orbit coupling makes to the gap is from HSE06 made self-consistent with it.", "In our tests on five halides of Tl or Pb, HSE06's gap with the coupling was 0.4 to 1.0 eV narrower than the measured one.", "Coordinates of k are in the reciprocal axes of the conventional cell."], "structure": {"cell": {"a": 7.04, "c": 19.49}, "sites": [["Tl", "3a", 0, 0, 0], ["Ag", "6c", 0, 0, 0.3207], ["Sb", "3b", 0, 0, 0.5], ["Cl", "18f", 0.0134, 0.3868, 0.0846]], "relaxed_in": "r²SCAN+rVV10", "starting_structure": "a calculated one from the Alexandria database"}, "values": {"band_gap_eV": 3.2, "gap_type": "indirect", "valence_top_at": "Γ", "conduction_bottom_at": "zone-boundary point k = (0, 0.5, 1)", "least_direct_gap_eV": 3.4, "least_direct_gap_at": "Γ", "band_gap_with_spin_orbit_eV": 3.07, "gap_type_with_spin_orbit": "direct, or nearly so", "least_direct_gap_with_spin_orbit_eV": 3.07}, "ground_state": {"method": "r²SCAN+rVV10", "program": "dft", "energy_above_hull_meV_per_atom": 66, "band_gap_eV": 2.7, "band_gap_with_spin_orbit_eV": 2.57, "magnetic_order": "none"}, "notes_on_the_results": {"notes": ["The remaining notes are on the crystal's structure and ground state.", "The crystal's relaxation began in space group R3 with 10 atoms in the primitive cell, and ended within 0.03 Å of the higher symmetry of space group R-3."]}, "run_times": {"this_property": ["HSE06 single point with band energies (10 atoms, 50 k-points, bands at 3 k-points): 43 s on 16 vCPUs (Intel Xeon).", "HSE06 single point (10 atoms, 16 k-points): 6 s on 16 vCPUs (AMD EPYC).", "HSE06+SOC single point (10 atoms, 16 k-points): 59 s on 16 vCPUs (Intel Xeon).", "Together these used 29 vCPU-minutes."]}}